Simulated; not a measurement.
{"formula": "Ti3IrO", "space_group": "I4/mcm", "property": "electric field gradients and quadrupole couplings", "method": {"name": "r²SCAN", "program": "dft", "known_error": "These runs use the DFT code's usual PAW data, as the ground state did."}, "notes": ["The gradients are for atoms at rest. Vzz is the tensor's principal value of largest size. A coupling is the size of eQVzz/h, for the isotope's tabulated quadrupole moment Q (Stone, IAEA, INDC(NDS)-0833, 2021). A site's number counts its element's sites in the structure's order.", "Spin–orbit coupling is left out, which can move the gradients at and beside Ir. In our tests it moved some heavy elements' by next to nothing, and Bi's in Bi₂Se₃ by over half.", "The gradients are those of the magnetic state, whose order, uneven filling of the orbitals or slight distortion can give a site a gradient or an asymmetry that the structure's symmetry forbids. Where it makes a site's atoms differ, the largest is given. An NQR line leaves out the hyperfine field of that order, which would split it."], "caution": "Some of these results are doubtful; see the notes after them.", "structure": {"cell": {"a": 5.68, "c": 8.329}, "sites": [["Ti", "4a", 0, 0, 0.25], ["Ti", "8h", 0.1969, 0.6969, 0], ["Ir", "4b", 0, 0.5, 0.25], ["O", "4c", 0, 0, 0]], "relaxed_in": "r²SCAN", "starting_structure": "a calculated one from the Open Quantum Materials Database"}, "values": {"sites": {"Ti1": {"Vzz_1e21_V_per_m2": -0.22, "asymmetry": 0.12, "isotope": "49Ti", "quadrupole_coupling_size_MHz": 1.34, "highest_NQR_line_MHz": 0.286}, "Ti2": {"Vzz_1e21_V_per_m2": 1.08, "asymmetry": 0.08, "isotope": "49Ti", "quadrupole_coupling_size_MHz": 6.48, "highest_NQR_line_MHz": 1.39}, "Ir": {"Vzz_1e21_V_per_m2": -3.89, "asymmetry": 0.08, "Vzz_axis": "along c", "isotope": "191Ir", "quadrupole_coupling_size_MHz": 76.7, "highest_NQR_line_MHz": 38.4}, "O": {"Vzz_1e21_V_per_m2": 0.05, "asymmetry": 0.29, "isotope": "17O", "quadrupole_coupling_size_MHz": 0.034, "highest_NQR_line_MHz": 0.01}}}, "ground_state": {"method": "r²SCAN", "program": "dft", "energy_above_hull_meV_per_atom": 6, "magnetic_order": "antiferromagnetic", "kind_of_order_is_decided_in_this_method": false}, "notes_on_the_results": {"notes": ["At Ir, a coarser mesh of k-points changes the gradient by 9%.", "By Löwdin's projections in the DFT code, Ir's d orbitals hold 7.98 electrons, and dxy + dx²−y² − (dxz + dyz)/2 − dz² is +0.02, with z along the axis of Vzz. These counts move charge from anions to cations, so they compare only between sites with like neighbours, and to about 0.03 electron. A positive imbalance makes Vzz more positive, but uneven p orbitals, which aren't counted, often outweigh it.", "The gradient at Ir is less sure than the known error says.", "At Ti1, Ti2 and O, a coarser mesh of k-points may change the gradient by up to a quarter, or by 0.04 × 10²¹ V/m² where it is small.", "The remaining notes are on the crystal's structure and ground state.", "Another structure of this formula, one from OQMD in space group Cmcm, lies 6 meV per atom below the crystal.", "The magnetic order is undecided, since the lowest states are too close to rank with confidence. Only some starts reach its moments, and DFT often gives such a metal moments that the real one lacks, so this one's may not be real."]}, "run_times": {"this_property": ["r²SCAN single point with electric field gradients (20 atoms, 720 k-points, spin-polarised): 2.6 min on 16 vCPUs (Intel Xeon).", "r²SCAN single point with electric field gradients on a coarser k-mesh as a check (20 atoms, 360 k-points, spin-polarised): 3.6 min on 16 vCPUs (Intel Xeon).", "r²SCAN single point (20 atoms, 360 k-points, spin-polarised): 3.5 min on 16 vCPUs (Intel Xeon).", "Together these used 2.6 vCPU-hours."]}}